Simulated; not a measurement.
{"formula": "LaBiCu2O2S2", "space_group": "P4mm", "property": "point defect", "of": {"defect": "Pb on Bi's site"}, "method": {"name": "r²SCAN supercell at one k-point, searched from several starting structures in PBEsol, relaxed in VASP, given its energies by single points in our DFT code, corrected for its size, and set against HSE06's band edges", "program": "VASP 6.6.1 for the supercells' structures, with our DFT code for their energies, our DFT code for the band edges and the permittivity, and pydefect 0.10.1 for the correction", "known_error": "Twenty-four acceptors' levels were 0.26 eV from measured ones on average, and mostly too deep; formation energies were 0.5 eV off for Schottky and Frenkel pairs, nearly all in halides, and a like calculation of neutral oxygen vacancies was 0.8 eV off. All those tests but the oxygen vacancies' had VASP's energies for the supercells, and not our DFT code's. The cells weren't relaxed again in our DFT code, which would usually change the energies only slightly."}, "notes": ["Charges from +1 to −1 were calculated, in a supercell of 64 atoms whose images lie 11.1 Å apart. There, at one mean-value k-point, away from Γ, VASP relaxed eight defect structures with PBEsol, and then, with r²SCAN, the best at each charge that the defect held. A relaxation stops, often at its first step in the second functional, once it is predicted to gain under 4 meV more in the first or 8 meV in the second, and that gain is counted. One that runs out of steps may have up to 50 meV left. The size correction (after Kumagai and Oba) uses a static permittivity of 22 to 44 by axis.", "Spin–orbit coupling is left out, and could move a level in the 6p shell of Pb by half an eV or more, though hardly one in its 6s shell.", "Only the nearest neighbours are listed, so longer bonds may be left out.", "The remaining notes are on the crystal's structure and ground state.", "r²SCAN binds monovalent Cu in oxides too weakly against divalent Cu and the metal, by about 0.1 eV for each Cu atom in our test against measurement. So it makes Cu₂O unstable against CuO and Cu, though the real one is stable.", "The ground state's two gaps alone don't show whether spin–orbit coupling has inverted the bands.", "r²SCAN puts Cu's and Ag's filled d levels too high, so such a compound's gap is typically 0.6 to 1.1 eV too narrow, and can close.", "With spin–orbit coupling a gap in r²SCAN is usually too narrow, unless the bands are inverted, so it needn't be nearer the real one than the gap without."], "caution": "Some of these results are doubtful; see the notes after them.", "structure": {"cell": {"a": 3.924, "c": 8.579}, "sites": [["La", "1a", 0, 0, 0], ["Bi", "1b", 0.5, 0.5, 0.2965], ["Cu", "2c", 0.5, 0, 0.6567], ["O", "2c", 0.5, 0, 0.1614], ["S", "1a", 0, 0, 0.5071], ["S", "1b", 0.5, 0.5, 0.8286]], "relaxed_in": "r²SCAN", "starting_structure": "a calculated one from the Open Quantum Materials Database"}, "values": {"host_band_gap_eV": 1.42, "stable_charges": [0, -1], "transition_levels": [{"charges": "0/-1", "above_valence_band_eV": 0.02, "below_conduction_band_eV": 1.4, "kind": "shallow acceptor"}], "formation_energy_with_fermi_level_at_valence_band_top_eV": {"0": 1.08, "-1": 1.1}, "formation_energy_with_fermi_level_in_mid_gap_eV": 0.39, "growth_for_these_energies": {"favours_the_defect": "most", "chemical_potentials_from_elements_at_0_K_eV": {"Pb": -0.65, "Bi": -0.07}, "in_equilibrium_with": ["elemental Cu", "solid BiCuOS from OQMD", "solid LaCuOS from the Materials Project", "solid PbS from the Materials Project", "solid BiCuS₂ from the Materials Project", "solid La₂O₂(SO₄) from the Materials Project"]}}, "ground_state": {"method": "r²SCAN", "program": "our DFT code", "energy_above_hull_meV_per_atom": 2, "magnetic_order": "none"}, "notes_on_the_results": {"notes": ["Aligned by the mean electrostatic potential, HSE06's valence-band top lies 0.66 eV below r²SCAN's, and its conduction-band bottom 0.01 eV above r²SCAN's, whose gap is 0.75 eV with the supercell's settings. These values leave out spin–orbit coupling, which narrows the ground state's gap by 0.22 eV. Unless it is said below, a deep level stays put while those edges move, so its depth changes by that edge's shift.", "The formation energies and levels are from single points in our DFT code with r²SCAN, at the same k-point, on the structures that VASP relaxed: the perfect cell's and the defect's at charges of +1 and −1. The elements' energies are our DFT code's too, as the chemical potentials are. The structures, the spins, the orbitals that decide which states count and the band masses are VASP's. So are r²SCAN's own gap and band edges above.", "The level (0/−1) is shallow: no deeper state of its hole was found by a search that began in PBEsol, and a hydrogen-like model with a calculated band mass of 2.1 free-electron masses binds it by roughly 0.023 eV.", "At a charge of −1, it has 4 O at 2.46 Å and 4 S at 3.26 Å, where Bi had 4 O at 2.28 Å and 4 S at 3.31 Å.", "These energies put the crystal 2 meV per atom above its competing phases of other formulas, which is within the functional's error, so it is taken as level with them, which narrows the chemical potentials' range or fixes them.", "With the Fermi level at the valence-band top, the formation energy is 3.71 eV at a charge of +1. By these runs that charge is never stable, and in a larger cell the defect may not keep it.", "O₂ is taken as no richer than at 1000 K and 1 bar, and all else is at 0 K. With the Fermi level less than 0.32 eV below the conduction-band bottom its energy is below zero, so it would form until it had pushed the Fermi level back."]}, "run_times": {"this_property": ["Our DFT code, r²SCAN single point, 2 runs (8 atoms): 11 s (64 k-points) and 16 s (294 k-points) on 4 vCPUs (Intel Xeon).", "Our DFT code, HSE06 single point (8 atoms, 128 k-points): 41 s on 16 vCPUs (Intel Xeon).", "Our DFT code, r²SCAN single point with band energies (8 atoms, 128 k-points, bands at 4 k-points): 11 s on 4 vCPUs (Intel Xeon).", "Our DFT code, r²SCAN DFPT Γ-point phonons, permittivity and Born charges with their ground state (8 atoms, 294 k-points, further k-points of its own for the field's response): 53 s on 16 vCPUs (AMD EPYC).", "pydefect, finite-size charge corrections, 7 runs: 2 to 3 s each on 4 vCPUs, summing to 17 s.", "Our DFT code, r²SCAN single point, 3 runs (64 atoms, 1 k-point): from 1.9 min (charged cell) to 2.2 min on 4 vCPUs (Intel Xeon), summing to 6.1 min.", "Its runs, timed or not, include those on the perfect crystal, and any on an element, but not those behind its hull of competing phases."]}}